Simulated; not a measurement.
{"subject": "a clean grain boundary", "material": "Nb (bcc)", "boundary": "Σ57 (774)[1-10] symmetric tilt boundary", "method": "Plane-wave PAW DFT in our DFT code, at 0 K, without vibrations or spin–orbit coupling. The cell is a periodic bicrystal of 84 atoms, with two equivalent boundaries about 13 Å apart. r²SCAN relaxed its atoms (to 0.01 eV/Å, from a shaken start in place of the program's test for saddles) and its third vector, with the other two held at r²SCAN's bulk lattice. The boundary's energy is the bicrystal's excess over the perfect crystal, on the same k-points in the plane. The work of separation is the energy to part one boundary into two faces in the same repeat, so it has no plastic work and no larger reconstruction. The faces are as the cut leaves them, and may keep part of the boundary. r²SCAN relaxed the faces on a coarser mesh, and their energy is on the bicrystal's. The values in PBEsol and RPBE are single points on r²SCAN's structures, scaled evenly to each method's own bulk volume. The bicrystal's mesh has 54 k-points, a Gaussian smearing of 0.15 eV is extrapolated to none, and the smooth cutoff's middle is 450 eV in r²SCAN, 450 eV in PBEsol and 450 eV in RPBE. The search for lower electronic states was on for these energies.", "search": "Potentials only proposed the structures. 1,068 trials, many with annealing, varied the grains' slide and the boundary's number of atoms, in repeats of up to 2 coincidence cells. Most ran on the learned potential NEP89, and the learned potential PET-MAD ranked the best. The first two searches, which were independent, ended on the same energy. r²SCAN relaxed 6 candidates, and this is the lowest that ended soundly, or the simplest within 0.003 J/m² plus 0.7% of it. The cut is the weakest that the potential found among 78 flat and wavy ones, with the two weakest compared in r²SCAN.", "lab_check": "This sort missed its lab check, of clean boundaries in metals. The median of three of our higher-energy boundaries stood for a polycrystal. The energies were measured hot, and ours are at 0 K. Works of separation are unchecked.", "our_tests": "These are of samples from all our crystals. Of 62 boundaries searched again, about three times as long and from other seeds, 4 fell by 3 to 5% in energy and no other by over 1%. In 30, grains 1.7 times as thick changed the energy by 1.3% on average (at most 6.5%), and the excess volume by 0.03 Å (10% of its mean). Relaxing 13 again, with no symmetry and the program's own tolerances and test for saddles, left 12 within 0.5%, while one grain of the other transformed. On six, VASP's r²SCAN was within 3% of our DFT code's in the work of separation, and in the energy within 4%, or 0.003 J/m² for a twin of 0.02.", "doubts": ["Some of these results are doubtful; see the notes after them."], "geometry": {"relation": "The upper grain is the lower one turned by 180° about the boundary's normal.", "disorientation_deg": 44.0, "lower_grain's_directions": {"x": "[1-10]", "y": "[22-7]"}, "r²SCAN_lattice_constants_A": [3.303, 3.303, 3.303], "in_series": ["symmetric tilt about [1-10], at 136.0° (the tilt angle, which is 0° on (001))"]}, "boundary_energy_J_m2": {"r²SCAN": 1.24, "PBEsol": 1.321, "RPBE": 1.192}, "work_of_separation_J_m2": {"r²SCAN": 3.73, "PBEsol": 3.91, "RPBE": 3.17}, "agreement": "The methods agree on the sign of the boundary's energy, and span 10% of r²SCAN's value. The methods agree on the sign of the work of separation, and span 20% of r²SCAN's value.", "r²SCAN_plain_faces": {"about": "r²SCAN relaxed the perfect crystal's slab, 14 Å thick or more and in its smallest repeat, at the flat cut on this plane that the potential found weakest. Where the grains' planes differ, it's the mean of their two slabs. The work to those faces is the work of that cleaving less the boundary's energy.", "work_of_cleaving_the_perfect_crystal_J_m2": 4.98, "work_of_separation_to_those_faces_J_m2": 3.74}, "r²SCAN_form": {"about": "A bond joins atoms within 3.99 Å. An atom is disturbed if its nearest shells, of twelve or more atoms, lie, as a root mean square, over a tenth of the shortest bond from their places in either grain. A hole's radius is the distance from its middle to the nearest nucleus. Counts are for one boundary.", "excess_volume_A3_per_A2": 0.1, "repeat_in_coincidence_cells": 1, "repeat's_area_A2": 58.3, "the_boundary's_plane_is": "no mirror or glide plane", "disturbed_atoms_per_nm2": 24.0, "net_bonds_missing_per_nm2": 1.7, "bonds_cut_in_separation_per_nm2": 60.1, "shortest_distances_A": {"bicrystal": {"Nb–Nb": 2.49}, "bulk": {"Nb–Nb": 2.86}}, "roomiest_hole's_radius_A": {"bicrystal": 2.21, "bulk": 1.85}}, "r²SCAN_sites": {"about": "The 12 most disturbed of the boundary's unlike sites, and then the bulk's.", "columns": ["element", "height_over_the_boundary_A", "in_each_repeat", "bonds", "shortest_bond_A", "mean_bond_A", "voronoi_volume_A3", "bader_charge_e"], "rows": [["Nb", 0.0, 1, 12, 2.69, 2.96, 17.8, -0.21], ["Nb", 0.0, 1, 12, 2.61, 2.94, 17.2, -0.17], ["Nb", 0.0, 1, 16, 2.77, 3.19, 19.1, 0.12], ["Nb", 1.21, 2, 12, 2.49, 2.96, 17.2, -0.2], ["Nb", 0.0, 1, 16, 2.81, 3.23, 20.1, 0.11], ["Nb", 1.37, 2, 14, 2.74, 3.11, 18.5, -0.05], ["Nb", 1.29, 2, 13, 2.6, 3.03, 17.5, -0.14], ["Nb", 1.79, 2, 15, 2.74, 3.18, 19.9, 0.21], ["Nb", 1.69, 2, 15, 2.81, 3.16, 19.2, 0.11], ["Nb", 2.56, 2, 14, 2.61, 3.06, 17.5, -0.08], ["Nb", 2.63, 2, 14, 2.69, 3.07, 17.7, -0.06], ["Nb", 3.03, 2, 14, 2.8, 3.06, 18.5, 0.1], ["Nb", "bulk", null, 14, 2.86, 3.05, 18.0, 0.0]]}, "r²SCAN_other_forms": [{"repeat_in_coincidence_cells": 1, "boundary_energy_J_m2": 1.242, "excess_volume_A3_per_A2": 0.1}, {"repeat_in_coincidence_cells": 2, "boundary_energy_J_m2": 1.25, "excess_volume_A3_per_A2": 0.11}], "r²SCAN_structure": {"about": "The relaxed bicrystal, in Cartesian Å. One boundary lies at z = 13.09, and the other at about 0.", "cell": [[4.672, 0.0, 0.0], [-2.336, 12.47, 0.0], [0.0, 0.0, 26.185]], "atoms": ["Nb 2.34 1.45 0.00", "Nb 2.34 6.95 0.00", "Nb 2.34 12.44 0.00", "Nb 0.00 5.39 0.00", "Nb -0.32 10.97 1.21", "Nb 2.21 4.04 1.29", "Nb 2.00 9.47 1.37", "Nb -0.14 2.51 1.69", "Nb -0.21 7.90 1.79", "Nb 2.10 1.02 2.56", "Nb 2.17 6.43 2.63", "Nb 2.07 11.92 3.03", "Nb -0.15 4.93 3.23", "Nb -0.29 10.30 3.67", "Nb 2.14 3.42 3.98", "Nb 2.07 8.78 4.13", "Nb -0.23 1.89 4.63", "Nb -0.19 7.28 4.76", "Nb 2.07 0.34 5.21", "Nb 2.17 5.80 5.44", "Nb 2.07 11.23 5.75", "Nb -0.19 4.31 6.14", "Nb -0.24 9.68 6.34", "Nb 2.10 2.79 6.76", "Nb 2.14 8.16 6.95", "Nb 4.40 1.24 7.35", "Nb -0.17 6.67 7.65", "Nb -0.27 12.13 7.88", "Nb 2.15 5.19 8.33", "Nb 2.11 10.58 8.46", "Nb -0.27 3.69 8.96", "Nb -0.20 9.05 9.11", "Nb 2.04 2.17 9.42", "Nb 2.18 7.54 9.86", "Nb 4.41 0.55 10.06", "Nb -0.17 6.04 10.46", "Nb -0.24 11.45 10.53", "Nb 2.13 4.57 11.30", "Nb 2.20 9.96 11.40", "Nb -0.34 3.00 11.72", "Nb -0.13 8.43 11.80", "Nb 2.02 1.50 11.89", "Nb 0.00 11.02 13.09", "Nb 0.00 5.52 13.09", "Nb 0.00 0.03 13.09", "Nb 2.34 7.08 13.09", "Nb 2.65 1.50 14.30", "Nb 0.13 8.43 14.39", "Nb 0.34 3.00 14.47", "Nb 2.47 9.96 14.78", "Nb 2.54 4.57 14.88", "Nb 0.24 11.45 15.65", "Nb 0.17 6.04 15.73", "Nb 0.26 0.55 16.13", "Nb 2.49 7.54 16.32", "Nb 2.63 2.17 16.76", "Nb 0.20 9.05 17.08", "Nb 0.27 3.69 17.23", "Nb 2.56 10.58 17.72", "Nb 2.53 5.19 17.85", "Nb 0.27 12.13 18.30", "Nb 0.17 6.67 18.53", "Nb 0.27 1.24 18.84", "Nb 2.53 8.16 19.24", "Nb 2.57 2.79 19.43", "Nb 0.24 9.68 19.85", "Nb 0.19 4.31 20.04", "Nb -2.07 11.23 20.44", "Nb 2.50 5.80 20.74", "Nb 2.60 0.34 20.98", "Nb 0.19 7.28 21.43", "Nb 0.23 1.89 21.56", "Nb 2.60 8.78 22.05", "Nb 2.53 3.42 22.20", "Nb 0.29 10.30 22.51", "Nb 0.15 4.93 22.96", "Nb -2.07 11.92 23.15", "Nb 2.51 6.43 23.55", "Nb 2.57 1.02 23.62", "Nb 0.21 7.90 24.39", "Nb 0.14 2.51 24.49", "Nb 2.67 9.47 24.81", "Nb 2.46 4.04 24.89", "Nb 0.32 10.97 24.98"]}, "notes_on_the_results": {"doubts": ["With all its atoms free, the cleaved cell's thin grains or its second boundary changed, and r²SCAN's work of separation was 3.69 J/m². So the half of it around that boundary was held, which can leave the work a few per cent high."]}, "run_times": ["search for the boundary's low forms, on the learned potential NEP89 (in LAMMPS) and the learned potential PET-MAD, 2 runs: 361 to 364 s each on 16 vCPUs (AMD EPYC, Intel Xeon).", "r²SCAN relaxation of the bulk, in our DFT code (1 atoms): 16 s on 16 vCPUs (AMD EPYC).", "r²SCAN relaxation of one form of the boundary, with single points of it and of the perfect crystal, in our DFT code, 3 runs (82 to 86 atoms): 353 to 785 s each on 16 vCPUs (AMD EPYC, Intel Xeon).", "r²SCAN relaxation of one form of the boundary, with single points of it and of the perfect crystal, in our DFT code (164 atoms): 365 s on 32 vCPUs (AMD EPYC).", "r²SCAN relaxation of one form of the boundary, with single points of it and of the perfect crystal, in our DFT code, 2 runs (166 atoms): 38 to 49 s each on one H100.", "r²SCAN single points of the bicrystal and the perfect crystal, in our DFT code (84 atoms): 1,461 s on 16 vCPUs (Intel Xeon).", "search for the weakest cut, on the learned potential PET-MAD, 2 runs (84 atoms): 54 to 89 s each on 16 vCPUs (Intel Xeon).", "r²SCAN relaxation and single point of the cleaved cell, in our DFT code, 2 runs (84 atoms): 2,301 to 2,479 s each on 16 vCPUs (AMD EPYC).", "r²SCAN relaxation and single point of the cleaved cell, in our DFT code, 3 runs (46 to 84 atoms): 40 to 72 s each on one H100.", "PBEsol relaxation of the bulk, in our DFT code (1 atoms): 12 s on 16 vCPUs (AMD EPYC).", "PBEsol single points of the bicrystal and the perfect crystal, in our DFT code (84 atoms): 24 s on one H100.", "PBEsol single point of the cleaved cell, in our DFT code (84 atoms): 28 s on one H100.", "RPBE relaxation of the bulk, in our DFT code (1 atoms): 12 s on 16 vCPUs (AMD EPYC).", "RPBE single points of the bicrystal and the perfect crystal, in our DFT code (84 atoms): 24 s on one H100.", "RPBE single point of the cleaved cell, in our DFT code (84 atoms): 29 s on one H100.", "r²SCAN single points of the bicrystal and the perfect crystal, in our DFT code, 2 runs (82 to 166 atoms): 43 to 115 s each on one H100.", "search for the perfect crystal's weakest flat cut, on the learned potential PET-MAD (46 atoms): 31 s on 8 vCPUs (AMD EPYC)."]}